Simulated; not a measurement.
{"formula": "LaIr2GaSi", "space_group": "I4mm", "property": "Bader charges", "method": {"name": "r²SCAN, with Bader's analysis of the density", "program": "our DFT code", "known_error": "In our tests on over 100 crystals, our DFT code's and VASP's mean charges of an element differed by 0.01 e in the median, and by about 0.3 e at most, in perchlorates, where our DFT code's match a calculation with all the electrons."}, "notes": ["A Bader charge is not an oxidation state: in a salt it's usually smaller, and in an alloy it also counts how the atoms share the space.", "Our own script averages the atoms' charges, and gives any maximum of the density on a bond between two like atoms of a non-metal or metalloid to those atoms.", "Electrons between the atoms, as in an electride, count as an atom's unless the density has a maximum there.", "The values leave out spin–orbit coupling."], "structure": {"cell": {"a": 4.199, "c": 10.353}, "sites": [["La", "2a", 0, 0, 0], ["Ir", "4b", 0, 0.5, 0.2429], ["Ga", "2a", 0, 0, 0.3761], ["Si", "2a", 0, 0, 0.6351]], "relaxed_in": "r²SCAN", "starting_structure": "a calculated one from the Open Quantum Materials Database"}, "values": {"mean_charges_e": {"La": 1.62, "Ir": -1.33, "Ga": 0.2, "Si": 0.84}, "mean_basin_volumes_Å3": {"La": 20.4, "Ir": 21.9, "Ga": 14.7, "Si": 12.4}}, "ground_state": {"method": "r²SCAN", "program": "our DFT code", "energy_above_hull_meV_per_atom": 8, "magnetic_order": "none"}, "notes_on_the_results": {"notes": ["The remaining notes are on the crystal's structure and ground state.", "The crystal lies 8 meV per atom above another structure of this formula, one from OQMD in space group P4/nmm."]}, "run_times": {"this_property": ["Our DFT code, r²SCAN single point with Bader charges (5 atoms, 972 k-points): 22 s on 4 vCPUs (AMD EPYC)."]}}